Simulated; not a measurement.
{"formula": "BaAg2CuV2O8", "space_group": "P-1", "property": "surface energy and band edges", "of": {"face": "(0 1 0)", "termination": "O, with O at 0.50 Å, Ag at 1.19 Å and AgVO at 1.59 Å beneath it as cut"}, "method": {"name": "r²SCAN on a slab", "program": "dft", "known_error": "Magnets with a gap are untested, and on ten faces of other crystals ionisation energies were on average 0.8 eV too low in r²SCAN and 0.4 eV off in HSE06, and up to 1.7 and 1.1 too low."}, "notes": ["The slab was started in the crystal's magnetic order, and no other was tried at the face.", "The band edges are the crystal's own, and leave out the face's states in the gap.", "The moments are sizes, for each element's outermost atoms, however deep those lie. Each is within a sphere whose radius is about 0.4 of its atom's shortest bond, so a change in that bond at the face changes the value by that alone.", "The cut isn't flat, but goes round some atoms.", "The slab's atoms weren't shaken in DFT, so any distortion that orders the orbitals at the face may have been missed. In our tests with a U on six faces whose ions have a choice of orbitals, shaking lowered two surface energies, by 12 and 23%.", "The slab is bare and stoichiometric. A learned potential (PET-OMat) chose its cut and starting positions, from which r²SCAN relaxed it, with its middle held. A reconstruction may have been missed.", "The remaining notes are on the crystal's structure and ground state.", "r²SCAN binds monovalent Cu in oxides too weakly against divalent Cu and the metal, by about 0.1 eV for each Cu atom in our test against measurement. So it makes Cu₂O unstable against CuO and Cu, though the real one is stable.", "r²SCAN can choose the wrong magnetic order, or give one to a crystal that really has none."], "caution": "Some of these results are doubtful; see the notes after them.", "structure": {"cell": {"a": 5.396, "b": 5.629, "c": 14.25, "alpha": 95.94, "beta": 90.85, "gamma": 117.09}, "sites": [["Ag", "2i", 0.2887, 0.5939, 0.0906], ["Ag", "2i", 0.3328, 0.6789, 0.5906], ["Ba", "2i", 0.0527, 0.0715, 0.7521], ["Cu", "1a", 0, 0, 0], ["Cu", "1b", 0, 0, 0.5], ["V", "2i", 0.3344, 0.6741, 0.3723], ["V", "2i", 0.3713, 0.7428, 0.875], ["O", "2i", 0.0746, 0.7512, 0.4153], ["O", "2i", 0.1831, 0.4551, 0.9242], ["O", "2i", 0.2586, 0.3542, 0.3902], ["O", "2i", 0.2811, 0.992, 0.9171], ["O", "2i", 0.2692, 0.1498, 0.1071], ["O", "2i", 0.2848, 0.6697, 0.7583], ["O", "2i", 0.3344, 0.0931, 0.5786], ["O", "2i", 0.3484, 0.7085, 0.2558]], "relaxed_in": "r²SCAN", "starting_structure": "a calculated one from the Materials Project", "slab": {"atoms": 280, "thickness_A": 24.9, "surface_cell": {"a": 10.79, "b": 14.25, "gamma": 89.1}}}, "values": {"surface_energy_J_per_m2": 0.47, "ionisation_energy_eV": 6.56, "electron_affinity_eV": 5.41, "gap_at_face_eV": 0.91, "filled_surface_states_above_valence_top_eV": 0.24, "tensile_surface_stress_averaged_over_directions_N_per_m": 1.0, "outer_atoms_move_out_from_slab_middle_A": {"O": -0.61}, "moment_within_spheres_of_topmost_atoms_μB": {"Cu": 0.64}, "their_moment_within_spheres_in_the_crystal_μB": {"Cu": 0.67}}, "ground_state": {"method": "r²SCAN", "program": "dft", "energy_above_hull_meV_per_atom": 13, "magnetic_order": "antiferromagnetic"}, "notes_on_the_results": {"notes": ["Relaxing moves O atoms by up to 1.4 Å, so the values are of a face that has rearranged, and may no longer end as it was cut.", "HSE06 wasn't run on this slab, and so gives no band edges, but it gives the crystal a gap of 3.11 eV.", "The surface stress isn't converged with thickness: a thinner slab gives 1.4 N/m.", "The cut breaks 10.4 Ag–O (2.31 to 2.49 Å) and 7.8 Ba–O (2.81 to 3.00 Å) bonds per nm², besides 5.2 Ag–O (2.99 to 3.13 Å) and 5.2 Cu–O (2.56 to 2.65 Å) contacts, for the two new faces together.", "The remaining notes are on the crystal's structure and ground state.", "Without a U, the gap in r²SCAN of a compound with moments on an open d shell can be several times too narrow."]}, "run_times": {"this_property": ["The learned potential PET-OMat, first guess at the structure, which DFT may not use (56 atoms): 15 s on 4 vCPUs (AMD EPYC).", "The learned potential PET-OMat, screening and relaxations of candidate slabs, 5 runs: from 9 s (at most 96 atoms) to 34 min (at most 198 atoms, 14 faces) on 16 vCPUs, summing to 54 min.", "r²SCAN relaxation in a fixed cell, 6 runs (spin-polarised, cell with vacuum): from 86 s (56 atoms, 6 k-points, 8 steps) to 31 min (168 atoms, 4 k-points, 19 steps) on 16 vCPUs (AMD EPYC), summing to 55 min.", "r²SCAN relaxation in a fixed cell (280 atoms, 4 k-points, spin-polarised, cell with vacuum, 8 steps): 11 min on 32 vCPUs (Intel Xeon).", "r²SCAN single point, 13 runs (spin-polarised): from 38 s (56 atoms, 20 k-points) to 13 min (280 atoms, 6 k-points, cell with vacuum) on 16 vCPUs (AMD EPYC), summing to 48 min.", "r²SCAN single point with band energies, 4 runs (spin-polarised): from 32 s (56 atoms, 12 k-points, bands at 1 k-point) to 27 min (280 atoms, 6 k-points, bands at 14 k-points, cell with vacuum) on 16 vCPUs (AMD EPYC), summing to 50 min.", "HSE06 single point with band energies (56 atoms, 8 k-points, bands at 4 k-points, spin-polarised): 2.9 min on 32 vCPUs (AMD EPYC).", "HSE06 single point, 2 runs (56 atoms, 6 k-points, spin-polarised, cell with vacuum): 5.1 to 5.7 min each on 16 vCPUs (AMD EPYC).", "Together these used 66 vCPU-hours.", "These runs were for 4 cuts of its faces together."]}}